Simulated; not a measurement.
{"formula": "BaSrMgSi2O7", "space_group": "P2_1", "property": "infrared spectrum", "method": {"name": "r²SCAN, from the harmonic vibrations at Γ and the Born charges", "program": "dft", "known_error": "In our tests of r²SCAN on 200 measured infrared and Raman lines of 41 crystals, half of the frequencies were within 1.6% and nine in ten within 7%, soft ones worst, but no intensity was compared with a measurement."}, "notes": ["By symmetry, the optical modes are 35A + 34B, seen in both Raman and infrared spectra.", "Only a few kinds of bond are examined in naming a mode's motion, so it may also stretch others.", "The lines are at their harmonic, transverse frequencies. Stability away from Γ wasn't calculated. Intensities are areas, averaged over directions and for a mole of the formula as it's written. A relative one has the largest as 100. Brackets give the direction of the field that is absorbed. Only the main shares of the kinetic energy are given.", "The remaining notes are on the crystal's structure and ground state.", "The gap in r²SCAN is typically 20 to 30% too narrow, by our tests."], "structure": {"cell": {"a": 5.275, "b": 8.122, "c": 8.126, "beta": 90.91}, "sites": [["Ba", "2a", 0.0131, 0, 0.0881], ["Sr", "2a", 0.0042, 0.6662, 0.4162], ["Mg", "2a", 0.4979, 0.8335, 0.747], ["Si", "2a", 0.4446, 0.4708, 0.6016], ["Si", "2a", 0.4562, 0.1952, 0.8767], ["O", "2a", 0.2397, 0.6911, 0.1273], ["O", "2a", 0.2513, 0.9727, 0.4045], ["O", "2a", 0.2953, 0.4111, 0.4347], ["O", "2a", 0.3109, 0.0274, 0.8189], ["O", "2a", 0.3122, 0.642, 0.6613], ["O", "2a", 0.3357, 0.2551, 0.0503], ["O", "2a", 0.3492, 0.3333, 0.7404]], "relaxed_in": "r²SCAN", "starting_structure": "a calculated one from the Materials Project"}, "values": {"infrared_active_lines": 69, "strongest_line_cm-1": 981, "its_intensity_km_per_mol": 1435, "total_intensity_km_per_mol": 7012, "highest_polar_longitudinal_frequency_cm-1": 1064, "lines": [{"frequency_cm-1": 70, "symmetry": "A (∥ b)", "relative_intensity": 0, "raman_active": true, "kinetic_energy": "Ba 60%, Sr 33%"}, {"frequency_cm-1": 82, "symmetry": "A (∥ b)", "relative_intensity": 0, "raman_active": true, "kinetic_energy": "Ba 49%, Sr 23%, O 21%"}, {"frequency_cm-1": 87, "symmetry": "B (⊥ b)", "relative_intensity": 0, "raman_active": true, "kinetic_energy": "Ba 37%, Sr 30%, O 24%"}, {"frequency_cm-1": 99, "symmetry": "A (∥ b)", "relative_intensity": 0, "raman_active": true, "kinetic_energy": "Ba 55%, Sr 32%"}, {"frequency_cm-1": 102, "symmetry": "B (⊥ b)", "relative_intensity": 0, "raman_active": true, "kinetic_energy": "Sr 45%, Ba 31%, O 21%"}, {"frequency_cm-1": 109, "symmetry": "B (⊥ b)", "relative_intensity": 0, "raman_active": true, "kinetic_energy": "Ba 66%, Sr 20%"}, {"frequency_cm-1": 122, "symmetry": "A (∥ b)", "relative_intensity": 3, "raman_active": true, "kinetic_energy": "Sr 60%, Ba 24%"}, {"frequency_cm-1": 128, "symmetry": "A (∥ b)", "relative_intensity": 6, "raman_active": true, "kinetic_energy": "Ba 43%, O 25%, Sr 19%"}, {"frequency_cm-1": 134, "symmetry": "B (⊥ b)", "relative_intensity": 8, "raman_active": true, "kinetic_energy": "O 43%, Sr 19%, Ba 16%"}, {"frequency_cm-1": 134, "symmetry": "A (∥ b)", "relative_intensity": 2, "raman_active": true, "kinetic_energy": "Sr 46%, O 31%"}, {"frequency_cm-1": 152, "symmetry": "A (∥ b)", "relative_intensity": 0, "raman_active": true, "kinetic_energy": "O 75%, Si 17%"}, {"frequency_cm-1": 154, "symmetry": "B (⊥ b)", "relative_intensity": 8, "raman_active": true, "kinetic_energy": "Sr 49%, O 24%, Ba 17%"}, {"frequency_cm-1": 162, "symmetry": "B (⊥ b)", "relative_intensity": 0, "raman_active": true, "kinetic_energy": "O 40%, Ba 28%"}, {"frequency_cm-1": 167, "symmetry": "A (∥ b)", "relative_intensity": 0, "raman_active": true, "kinetic_energy": "O 42%, Sr 27%, Si 19%"}, {"frequency_cm-1": 167, "symmetry": "B (⊥ b)", "relative_intensity": 0, "raman_active": true, "kinetic_energy": "O 60%, Sr 18%, Si 15%", "motion": "turns Si₂O₇ groups"}, {"frequency_cm-1": 188, "symmetry": "B (⊥ b)", "relative_intensity": 11, "raman_active": true, "kinetic_energy": "O 50%, Ba 23%"}, {"frequency_cm-1": 190, "symmetry": "A (∥ b)", "relative_intensity": 0, "raman_active": true, "kinetic_energy": "O 69%, Si 20%"}, {"frequency_cm-1": 196, "symmetry": "B (⊥ b)", "relative_intensity": 1, "raman_active": true, "kinetic_energy": "O 72%, Si 20%"}, {"frequency_cm-1": 198, "symmetry": "A (∥ b)", "relative_intensity": 4, "raman_active": true, "kinetic_energy": "O 49%, Si 17%, Mg 16%"}, {"frequency_cm-1": 201, "symmetry": "A (∥ b)", "relative_intensity": 6, "raman_active": true, "kinetic_energy": "O 55%, Si 17%"}, {"frequency_cm-1": 206, "symmetry": "B (⊥ b)", "relative_intensity": 10, "raman_active": true, "kinetic_energy": "Sr 46%, O 39%"}, {"frequency_cm-1": 208, "symmetry": "A (∥ b)", "relative_intensity": 0, "raman_active": true, "kinetic_energy": "O 59%, Mg 24%"}, {"frequency_cm-1": 221, "symmetry": "B (⊥ b)", "relative_intensity": 5, "raman_active": true, "kinetic_energy": "O 72%, Mg 17%"}, {"frequency_cm-1": 224, "symmetry": "A (∥ b)", "relative_intensity": 2, "raman_active": true, "kinetic_energy": "O 76%, Mg 15%"}, {"frequency_cm-1": 239, "symmetry": "A (∥ b)", "relative_intensity": 0, "raman_active": true, "kinetic_energy": "O 82%", "motion": "bends Si₂O₇ groups"}, {"frequency_cm-1": 250, "symmetry": "B (⊥ b)", "relative_intensity": 0, "raman_active": true, "kinetic_energy": "O 99%", "motion": "bends Si₂O₇ groups"}, {"frequency_cm-1": 255, "symmetry": "B (⊥ b)", "relative_intensity": 5, "raman_active": true, "kinetic_energy": "O 76%", "motion": "bends Si₂O₇ groups"}, {"frequency_cm-1": 283, "symmetry": "A (∥ b)", "relative_intensity": 0, "raman_active": true, "kinetic_energy": "O 96%", "motion": "bends Si₂O₇ groups"}, {"frequency_cm-1": 291, "symmetry": "B (⊥ b)", "relative_intensity": 3, "raman_active": true, "kinetic_energy": "Mg 48%, O 36%"}, {"frequency_cm-1": 301, "symmetry": "A (∥ b)", "relative_intensity": 0, "raman_active": true, "kinetic_energy": "O 93%", "motion": "bends Si₂O₇ groups"}, {"frequency_cm-1": 316, "symmetry": "B (⊥ b)", "relative_intensity": 0, "raman_active": true, "kinetic_energy": "O 88%", "motion": "bends Si₂O₇ groups"}, {"frequency_cm-1": 317, "symmetry": "A (∥ b)", "relative_intensity": 0, "raman_active": true, "kinetic_energy": "O 89%", "motion": "bends Si₂O₇ groups"}, {"frequency_cm-1": 347, "symmetry": "B (⊥ b)", "relative_intensity": 2, "raman_active": true, "kinetic_energy": "O 53%, Mg 38%", "motion": "bends Si₂O₇ groups"}, {"frequency_cm-1": 349, "symmetry": "A (∥ b)", "relative_intensity": 1, "raman_active": true, "kinetic_energy": "O 52%, Mg 39%", "motion": "bends Si₂O₇ groups"}, {"frequency_cm-1": 361, "symmetry": "B (⊥ b)", "relative_intensity": 0, "raman_active": true, "kinetic_energy": "O 81%, Si 16%", "motion": "bends Si₂O₇ groups"}, {"frequency_cm-1": 380, "symmetry": "A (∥ b)", "relative_intensity": 12, "raman_active": true, "kinetic_energy": "O 58%, Mg 39%"}, {"frequency_cm-1": 380, "symmetry": "B (⊥ b)", "relative_intensity": 13, "raman_active": true, "kinetic_energy": "O 58%, Mg 38%"}, {"frequency_cm-1": 425, "symmetry": "B (⊥ b)", "relative_intensity": 0, "raman_active": true, "kinetic_energy": "O 67%, Si 32%", "motion": "bends Si₂O₇ groups"}, {"frequency_cm-1": 443, "symmetry": "A (∥ b)", "relative_intensity": 3, "raman_active": true, "kinetic_energy": "O 74%, Si 23%", "motion": "bends Si₂O₇ groups"}, {"frequency_cm-1": 450, "symmetry": "A (∥ b)", "relative_intensity": 25, "raman_active": true, "kinetic_energy": "O 77%, Si 15%", "motion": "bends Si₂O₇ groups"}, {"frequency_cm-1": 450, "symmetry": "B (⊥ b)", "relative_intensity": 23, "raman_active": true, "kinetic_energy": "O 77%, Si 15%", "motion": "bends Si₂O₇ groups"}, {"frequency_cm-1": 463, "symmetry": "B (⊥ b)", "relative_intensity": 10, "raman_active": true, "kinetic_energy": "O 91%", "motion": "bends Si₂O₇ groups"}, {"frequency_cm-1": 463, "symmetry": "A (∥ b)", "relative_intensity": 7, "raman_active": true, "kinetic_energy": "O 93%", "motion": "bends Si₂O₇ groups"}, {"frequency_cm-1": 470, "symmetry": "A (∥ b)", "relative_intensity": 0, "raman_active": true, "kinetic_energy": "O 54%, Mg 32%", "motion": "bends Si₂O₇ groups"}, {"frequency_cm-1": 473, "symmetry": "B (⊥ b)", "relative_intensity": 4, "raman_active": true, "kinetic_energy": "O 84%", "motion": "bends Si₂O₇ groups"}, {"frequency_cm-1": 492, "symmetry": "B (⊥ b)", "relative_intensity": 1, "raman_active": true, "kinetic_energy": "O 65%, Si 21%", "motion": "bends Si₂O₇ groups"}, {"frequency_cm-1": 493, "symmetry": "A (∥ b)", "relative_intensity": 0, "raman_active": true, "kinetic_energy": "O 61%, Si 20%, Mg 20%", "motion": "bends Si₂O₇ groups"}, {"frequency_cm-1": 550, "symmetry": "B (⊥ b)", "relative_intensity": 2, "raman_active": true, "kinetic_energy": "O 61%, Mg 22%, Si 18%", "motion": "bends Si₂O₇ groups"}, {"frequency_cm-1": 553, "symmetry": "A (∥ b)", "relative_intensity": 2, "raman_active": true, "kinetic_energy": "O 60%, Mg 22%, Si 17%", "motion": "bends Si₂O₇ groups"}, {"frequency_cm-1": 573, "symmetry": "A (∥ b)", "relative_intensity": 0, "raman_active": true, "kinetic_energy": "O 68%, Si 27%", "motion": "bends Si₂O₇ groups"}, {"frequency_cm-1": 581, "symmetry": "B (⊥ b)", "relative_intensity": 5, "raman_active": true, "kinetic_energy": "O 64%, Mg 21%", "motion": "bends Si₂O₇ groups"}, {"frequency_cm-1": 584, "symmetry": "A (∥ b)", "relative_intensity": 1, "raman_active": true, "kinetic_energy": "O 67%, Mg 17%, Si 16%", "motion": "bends Si₂O₇ groups"}, {"frequency_cm-1": 593, "symmetry": "B (⊥ b)", "relative_intensity": 23, "raman_active": true, "kinetic_energy": "O 73%, Si 15%", "motion": "bends Si₂O₇ groups"}, {"frequency_cm-1": 640, "symmetry": "A (∥ b)", "relative_intensity": 0, "raman_active": true, "kinetic_energy": "Si 52%, O 48%", "motion": "stretches Si–O symmetrically"}, {"frequency_cm-1": 657, "symmetry": "B (⊥ b)", "relative_intensity": 2, "raman_active": true, "kinetic_energy": "Si 53%, O 46%", "motion": "stretches Si–O symmetrically"}, {"frequency_cm-1": 832, "symmetry": "A (∥ b)", "relative_intensity": 23, "raman_active": true, "kinetic_energy": "O 86%", "motion": "stretches Si–O"}, {"frequency_cm-1": 832, "symmetry": "B (⊥ b)", "relative_intensity": 22, "raman_active": true, "kinetic_energy": "O 86%", "motion": "stretches Si–O"}, {"frequency_cm-1": 895, "symmetry": "A (∥ b)", "relative_intensity": 0, "raman_active": true, "kinetic_energy": "O 79%, Si 21%", "motion": "stretches Si–O symmetrically"}, {"frequency_cm-1": 896, "symmetry": "B (⊥ b)", "relative_intensity": 5, "raman_active": true, "kinetic_energy": "O 77%, Si 23%", "motion": "stretches Si–O symmetrically"}, {"frequency_cm-1": 905, "symmetry": "A (∥ b)", "relative_intensity": 9, "raman_active": true, "kinetic_energy": "O 58%, Si 42%", "motion": "stretches Si–O antisymmetrically"}, {"frequency_cm-1": 914, "symmetry": "B (⊥ b)", "relative_intensity": 46, "raman_active": true, "kinetic_energy": "O 56%, Si 44%", "motion": "stretches Si–O antisymmetrically"}, {"frequency_cm-1": 916, "symmetry": "A (∥ b)", "relative_intensity": 36, "raman_active": true, "kinetic_energy": "O 57%, Si 43%", "motion": "stretches Si–O antisymmetrically"}, {"frequency_cm-1": 962, "symmetry": "B (⊥ b)", "relative_intensity": 9, "raman_active": true, "kinetic_energy": "O 62%, Si 38%", "motion": "stretches Si–O antisymmetrically"}, {"frequency_cm-1": 963, "symmetry": "A (∥ b)", "relative_intensity": 8, "raman_active": true, "kinetic_energy": "O 61%, Si 39%", "motion": "stretches Si–O antisymmetrically"}, {"frequency_cm-1": 972, "symmetry": "B (⊥ b)", "relative_intensity": 0, "raman_active": true, "kinetic_energy": "O 58%, Si 42%", "motion": "stretches Si–O antisymmetrically"}, {"frequency_cm-1": 981, "symmetry": "B (⊥ b)", "relative_intensity": 100, "raman_active": true, "kinetic_energy": "O 53%, Si 47%", "motion": "stretches Si–O antisymmetrically"}, {"frequency_cm-1": 982, "symmetry": "A (∥ b)", "relative_intensity": 0, "raman_active": true, "kinetic_energy": "O 54%, Si 46%", "motion": "stretches Si–O antisymmetrically"}, {"frequency_cm-1": 994, "symmetry": "A (∥ b)", "relative_intensity": 8, "raman_active": true, "kinetic_energy": "O 79%, Si 21%", "motion": "stretches Si–O antisymmetrically"}, {"frequency_cm-1": 995, "symmetry": "B (⊥ b)", "relative_intensity": 8, "raman_active": true, "kinetic_energy": "O 78%, Si 21%", "motion": "stretches Si–O antisymmetrically"}]}, "ground_state": {"method": "r²SCAN", "program": "dft", "energy_above_hull_meV_per_atom": 1, "magnetic_order": "none"}, "notes_on_the_results": {"notes": ["The Born charges, as means over directions and each element's atoms, are 2.60 for Ba, 2.43 for Sr, 1.98 for Mg, 2.88 for Si and −1.83 for O. A line's dipole needn't follow from the mean Born charges, since their principal values run from −2.88 to −1.29 for O."]}, "run_times": {"this_property": ["r²SCAN DFPT Γ-point phonons, permittivity and Born charges with their ground state (24 atoms, 24 k-points, further k-points of its own for the field's response): 59 s on 16 vCPUs (AMD EPYC)."]}}